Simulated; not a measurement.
{"material": "A free film of brookite (Pbca) TiO2 with (001) faces, 6 layers of cations thick, at its crystal's own lattice, with 2 × (O replaced by 2 F) on each face of the cell", "series": ["A free film of brookite (Pbca) TiO2 with (001) faces, 6 layers of cations thick, at its crystal's own lattice, with both faces ended alike. What changes is the ending.", "A free film of brookite (Pbca) TiO2 with (001) faces, 6 layers of cations thick, at its crystal's own lattice, with n × (O replaced by 2 F) on each face of the cell. What changes is the number n."], "method": "Plane-wave PAW DFT in VASP 6.6.1, with static nuclei and a 600 eV cutoff, on a neutral periodic film of Ti24O44F8 with 14 Å of vacuum and a dipole correction. It was cut from the crystal's r²SCAN+rVV10 structure (indexed on a cell of 9.167, 5.441 and 5.123 Å at 90.0°, 90.0° and 90.0°), with a face of 5.441 × 9.167 Å at 90.0°. Energies are on a 2×1 k-mesh that is shifted off Γ. Levels are on a 2×2 one with Γ, which can miss a band's edge, and so are HSE06's energies, as differences from r²SCAN+rVV10's. One-shot HSE06 is HSE06's energy and levels on r²SCAN+rVV10's orbitals, without self-consistency. There is no vibrational energy, substrate or electrode. The learned potential PET-MAD, with an electrostatic term of ours, relaxed 1038 arrangements of a face on 3 cuts of the crystal, with the inside held, and then 80 whole films. It also relaxed 2 starts made from the forms that like films take at another thickness or strain, in a smaller cell or in a like compound. With steps from PET-MAD, r²SCAN+rVV10 relaxed 6 structures, and this is the lowest that keeps the phase. The others ended +0.11, +0.40, +0.40, +0.47 and +0.47 eV from it. No larger cell was searched, and no other phase unless this film or a like one fell into it. Every atom was free, with no symmetry. The other functionals' values are single points on that structure and on its crystal's. By our own marks, a film keeps its phase if at most a twentieth of its middle layers' bonds break, as few are new, and as vectors they lie within 0.35 Å of the crystal's on average. A bond that moves by over 1.2 Å counts as broken.", "known_errors": ["We have no measured energy for this sort of ending.", "The crystals' ionisation energies in HSE06, one-shot or self-consistent, against 9 from photoemission on oxides and GaN: 7% off on average (our mark is 10%), and 3 are too large in size; the changes between them are 71% off (mark 50%), and 24 of 27 go the right way. This missed our marks.", "A search with twice the effort, from another seed, found a lower form, by over 0.02 J/m², in 3 of 34 films with an ending or moved ions that keep their phase. The largest gain was 0.09 J/m², or 8% of their mean surface energy.", "The records give the forms so found, but a film with no such start may have missed as much.", "In PBEsol, Quantum ESPRESSO's energies for each area differ from VASP's by 1.1% on average, in 82 of our bare films.", "On average over the 83 of our bare TiO2 films that had both, one-shot HSE06 differs from self-consistent HSE06 by 1.2% in the energy for each area, -0.04 eV (-0.4%) in the ionisation energy and +0.40 eV (+10.1%) in the gap.", "All these functionals put the anatase, brookite and α-PbO₂-type crystals under rutile, but calorimetry has the first two 27 and 7 meV per cation over it (Ranade et al., 2002), so comparisons of TiO2's phases are biased against rutile."], "thickness_at_the_crystal's_density_nm": 1.54, "r²SCAN+rVV10_phase": "Of the 72 bonds that its middle has as cut, it has broken 0, and it has made 0 new. As vectors they lie 0.05 Å from the crystal's. The coordination there is 5.7. So it keeps its phase.", "energies": {"about": "The film's energy over that of its crystal and the gases, for the area of its two faces, so it's their mean. The cell takes up 8 HF and gives off 4 H2O, as free molecules at 0 K.", "surface_energy_J_per_m2": {"r²SCAN+rVV10": -0.031, "r²SCAN": -0.217, "PBEsol": -0.188, "LDA": -0.101, "one-shot HSE06": -0.264}, "the_compound's_usual_phase": "rutile (P4₂/mnm)", "the_film's_energy_over_that_phase's_crystal_and_the_gases_meV_per_cation": {"r²SCAN+rVV10": -23.9, "r²SCAN": -85.1, "PBEsol": -90.6, "LDA": -57.9, "one-shot HSE06": -111.1}, "its_own_crystal's_part_of_that_meV_per_cation": {"r²SCAN+rVV10": -15.8, "r²SCAN": -28.7, "PBEsol": -41.9, "LDA": -31.7, "one-shot HSE06": -42.7}, "coverage": "4.01 × (O replaced by 2 F) per nm²", "energy_of_the_change_from_the_bare_film_eV": {"for": "each (O replaced by 2 F)", "r²SCAN+rVV10": -2.094, "r²SCAN": -1.942, "PBEsol": -1.708, "LDA": -2.051, "one-shot HSE06": -1.641, "methods_agree_on_the_sign": "yes"}}, "r²SCAN+rVV10_stress": {"about": "The film's stress beyond its crystal's, as the mean of its two faces. It's positive where a face would shrink, and x is along the cell's first axis.", "surface_stress_N_per_m": {"xx": -0.52, "yy": -1.17, "xy": -0.02}}, "levels_eV": {"the_top's_vacuum_over_the_bottom's": {"r²SCAN+rVV10": 0.0, "r²SCAN": 0.0, "PBEsol": 0.0, "LDA": 0.0}, "about_the_edges": "Against the vacuum beside each face. The film's own edges are its last filled and first empty levels, wherever in the film they lie. The crystal's edges are those of the bulk, placed by the mean potential at the middle layers' cations, so they leave out surface states and confinement.", "the_film's_own_edges": {"r²SCAN+rVV10": {"top": {"ionisation_energy": 9.01, "electron_affinity": 6.2}, "bottom": {"ionisation_energy": 9.01, "electron_affinity": 6.2}, "gap": 2.81}, "one-shot HSE06": {"top": {"ionisation_energy": 9.7, "electron_affinity": 5.35}, "bottom": {"ionisation_energy": 9.7, "electron_affinity": 5.35}, "gap": 4.36}}, "the_crystal's_edges": {"r²SCAN+rVV10": {"top": {"ionisation_energy": 8.93, "electron_affinity": 6.21}, "bottom": {"ionisation_energy": 8.93, "electron_affinity": 6.21}, "gap": 2.72}, "one-shot HSE06": {"top": {"ionisation_energy": 9.62, "electron_affinity": 5.38}, "bottom": {"ionisation_energy": 9.62, "electron_affinity": 5.38}, "gap": 4.24}}, "change_in_the_crystal's_ionisation_energy_from_the_bare_film_as_the_faces'_mean": {"r²SCAN+rVV10": 0.1, "one-shot HSE06": 0.09, "methods_agree_on_the_sign": "yes"}}, "r²SCAN+rVV10_structure": {"about": "Coordinations are Hoppe's effective ones, with their weighted bond lengths. An anion's charge is Bader's, with its hydrogens'. A face's anions are those down to 1.2 Å under its outer layer of cations. As cut, each layer has cations at more than one height, and the spacings are between the layers' mean heights, not between single planes.", "space_group_within_0.05_A": "Pca2_1", "its_cut_leaves_two_like_faces": true, "the_crystal": {"coordination": 5.8, "bond_A": 1.943, "bader_charge_e": 2.35, "anions": ["16 O on 3 cations at 1.96 Å, -1.18 e"]}, "layers_of_cations_from_the_top": {"coordination": [5.0, 5.8, 5.7, 5.7, 5.8, 5.0], "bond_A": [1.881, 1.941, 1.942, 1.942, 1.941, 1.881], "bader_charge_e": [2.34, 2.35, 2.35, 2.34, 2.35, 2.34]}, "spacings_between_them_A": [2.551, 2.546, 2.551], "their_changes_from_the_crystal's_percent": [2.8, -0.4, -0.6, -0.4, 2.8], "each_face's_anions_and_any_foreign_ones_inside": {"top": ["2 F on 1 cation at 1.77 Å, -0.62 e", "2 F on 2 cations at 1.97 Å, -0.72 e", "2 O on 2 cations at 1.81 Å, -1.00 e", "4 O on 3 cations at 1.95 Å, -1.17 e"], "bottom": ["2 F on 1 cation at 1.77 Å, -0.62 e", "2 F on 2 cations at 1.97 Å, -0.72 e", "2 O on 2 cations at 1.81 Å, -1.00 e", "4 O on 3 cations at 1.95 Å, -1.17 e"]}, "cell_A": [[5.441, 0.0, 0.0], [0.0, 9.167, 0.0], [0.0, 0.0, 31.3]], "fractional_positions": {"F": "0.2737 0.3225 0.7758; 0.7739 0.1783 0.7758; 0.8868 0.7379 0.7067; 0.3872 0.7628 0.7066; 0.3872 0.2627 0.2934; 0.8868 0.2378 0.2933; 0.7739 0.6781 0.2242; 0.2739 0.8223 0.2242", "O": "0.1349 0.9967 0.7350; 0.6355 0.5036 0.7350; 0.5932 0.2206 0.6992; 0.0935 0.2796 0.6992; 0.3407 0.4886 0.6762; 0.8408 0.0119 0.6762; 0.3418 0.9908 0.6533; 0.8421 0.5099 0.6533; 0.1057 0.7715 0.6285; 0.6055 0.7288 0.6284; 0.3849 0.2705 0.6171; 0.8847 0.2304 0.6171; 0.6428 0.0092 0.5932; 0.1430 0.4914 0.5932; 0.1445 0.9907 0.5708; 0.6447 0.5098 0.5707; 0.8830 0.7319 0.5470; 0.3832 0.7691 0.5469; 0.6035 0.2304 0.5350; 0.1037 0.2699 0.5349; 0.8452 0.0102 0.5108; 0.3452 0.4905 0.5108; 0.3452 0.9905 0.4892; 0.8452 0.5102 0.4892; 0.1037 0.7699 0.4651; 0.6035 0.7304 0.4650; 0.3832 0.2690 0.4531; 0.8830 0.2319 0.4530; 0.6447 0.0098 0.4293; 0.1445 0.4907 0.4292; 0.1429 0.9914 0.4068; 0.6428 0.5092 0.4068; 0.8847 0.7304 0.3829; 0.3849 0.7704 0.3829; 0.6055 0.2288 0.3716; 0.1057 0.2715 0.3715; 0.8421 0.0099 0.3467; 0.3418 0.4908 0.3467; 0.8408 0.5119 0.3238; 0.3406 0.9885 0.3237; 0.0935 0.7796 0.3008; 0.5932 0.7205 0.3008; 0.6355 0.0035 0.2650; 0.1349 0.4966 0.2650", "Ti": "0.4078 0.3607 0.7255; 0.9076 0.1397 0.7255; 0.6064 0.6110 0.6871; 0.1061 0.8892 0.6871; 0.0923 0.3746 0.6428; 0.5921 0.1256 0.6427; 0.3961 0.8599 0.6016; 0.8964 0.6404 0.6016; 0.9033 0.1269 0.5631; 0.4031 0.3738 0.5631; 0.5918 0.6294 0.5182; 0.0917 0.8713 0.5182; 0.0917 0.3713 0.4818; 0.5918 0.1294 0.4818; 0.4031 0.8737 0.4369; 0.9033 0.6269 0.4369; 0.8964 0.1404 0.3984; 0.3961 0.3599 0.3984; 0.5921 0.6256 0.3572; 0.0923 0.8746 0.3572; 0.1061 0.3892 0.3129; 0.6064 0.1110 0.3129; 0.9076 0.6396 0.2745; 0.4078 0.8606 0.2745"}}, "notes_on_the_results": {"doubts": ["It lies on another cut of the crystal than the one that breaks the fewest bonds, on which it ended higher or left its phase. Like films may lie on either cut, and a difference between them can be mainly due to that."]}, "run_times": ["a crystal's r²SCAN+rVV10 relaxation in VASP, with steps from PET-MAD (24 atoms): 976 s on 16 vCPUs (Intel Xeon).", "a search of the faces with the learned potential PET-MAD, 8 runs (72 to 76 atoms): 162 to 376 s each on 16 vCPUs (AMD EPYC, Intel Xeon).", "a film's r²SCAN+rVV10 relaxation in VASP, with steps from PET-MAD, 12 runs (72 to 76 atoms): 803 to 3,141 s each on 16 vCPUs (AMD EPYC, Intel Xeon).", "relaxations with the learned potential PET-MAD, 7 runs (72 to 76 atoms): 18 to 34 s each on 8 vCPUs (AMD EPYC, Intel Xeon).", "a film's single points in VASP, in r²SCAN+rVV10, r²SCAN, PBEsol and the LDA, with Bader's charges by critic2, 2 runs (72 to 76 atoms): 2,908 to 2,976 s each on 16 vCPUs (AMD EPYC).", "a film's one-shot HSE06 single point in VASP, after one in r²SCAN+rVV10, 2 runs (72 to 76 atoms): 1,292 to 1,726 s each on 32 vCPUs (Intel Xeon).", "a crystal's single points in VASP, in r²SCAN+rVV10, r²SCAN, PBEsol and the LDA, with Bader's charges by critic2, 2 runs (6 to 24 atoms): 170 to 580 s each on 8 vCPUs (AMD EPYC).", "a crystal's one-shot HSE06 single point in VASP, after one in r²SCAN+rVV10, 2 runs (24 atoms): 318 to 511 s each on 16 vCPUs (AMD EPYC).", "a crystal's single points in VASP, in r²SCAN+rVV10, r²SCAN, PBEsol and the LDA, with Bader's charges by critic2 (24 atoms): 640 s on 16 vCPUs (AMD EPYC).", "a crystal's r²SCAN+rVV10 relaxation in VASP, with steps from PET-MAD (6 atoms): 218 s on 8 vCPUs (AMD EPYC).", "a crystal's one-shot HSE06 single point in VASP, after one in r²SCAN+rVV10 (6 atoms): 351 s on 8 vCPUs (AMD EPYC).", "a molecule's r²SCAN+rVV10 relaxation in VASP, and its single points in the other functionals, 2 runs (2 to 3 atoms): 457 to 496 s each on 16 vCPUs (AMD EPYC)."]}